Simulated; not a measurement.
{"formula": "TlEuPS4", "space_group": "Pnma", "property": "relaxed structure and formation energy", "method": {"name": "r²SCAN+rVV10", "program": "our DFT code", "known_error": "On compounds with a large volume per atom in our tests, it missed measured formation enthalpies by 0.06 eV per atom and volumes by 1.7% on average. Its competing phases and elements may have used any of our builds. Put on one zero, their energies agreed within 0.13 meV per atom in nine of ten, but about one magnetic run in fifty ended in another state."}, "notes": ["A learned potential took the relaxation's first steps, and DFT finished it. No distortion of lower symmetry was looked for, except any that an order of spins or orbitals brings, so the crystal may be unstable against one.", "The values with spin–orbit coupling rest on a further run, with no atom moved and the spins started along c. All the others leave it out. In our tests on six compounds, our DFT code and VASP differed by 0.01 eV per atom on average in the coupling's effect on the formation energy.", "The hull is built from a list of measured and predicted phases of these elements, in the same method. Most of those were relaxed by a learned potential and then loosely by DFT, which in a few left the potential's cell as it was.", "Without spin–orbit coupling, which lowers free atoms of Tl, Pb, Bi and Po, the cohesive energy is too high.", "A label such as S1 counts that element's sites, in the structure's order.", "Our list of phases has no other structure of this formula, so none was compared.", "r²SCAN can make the volume of a compound of divalent Eu 5% too small.", "With spin–orbit coupling a gap in r²SCAN+rVV10 is usually too narrow, so it needn't be nearer the real one than the gap without.", "r²SCAN+rVV10 can choose the wrong magnetic order, or give one to a crystal that really has none."], "caution": "Some of these results are doubtful; see the notes after them.", "values": {"formation_energy_eV_per_atom": -1.082, "energy_above_hull_meV_per_atom": 0, "cohesive_energy_eV_per_atom": 4.03, "band_gap_eV": 0.1, "gap_is_direct": true, "least_direct_gap_eV": 0.1, "density_g_per_cm3": 5.0, "volume_Å3_per_atom": 24.48, "magnetic_order": "antiferromagnetic", "kind_of_order_is_decided_in_this_method": false, "net_moment_μB_per_formula_unit": 0.0, "formation_energy_with_spin_orbit_eV_per_atom": -1.058, "band_gap_with_spin_orbit_eV": 0.0, "dimensions_of_bonding": 3, "is_polar": false, "nearest_neighbours_Å": {"P–S": 2.04, "Eu–S": 2.94, "Tl–S": 3.23}, "neighbours": {"Tl": "8 S at 3.23 to 3.36 Å", "Eu": "8 S at 2.94 to 3.41 Å [1 more S at 3.75 Å]", "P": "4 S (2 at 2.04 and 2 at 2.05 Å)", "S1": "1 P at 2.04 Å, 3 Eu (1 at 2.98 and 2 at 3.41 Å) and 1 Tl at 3.25 Å", "S2": "1 P at 2.04 Å, 1 Eu at 2.94 Å and 3 Tl (1 at 3.31 and 2 at 3.36 Å)", "S3": "1 P at 2.05 Å, 2 Eu at 2.99 and 3.05 Å and 2 Tl at 3.23 and 3.29 Å"}, "shortest_distances_of_other_pairs_Å": {"Eu–P": 3.41, "Tl–P": 3.68}, "lowest_mixture_of_other_formulas": [{"formula": "EuPS3", "space_group": "P2_1/c", "share_of_atoms": 0.476, "formation_energy_eV_per_atom": -1.31, "structure_is_from": "the Materials Project"}, {"formula": "Tl3PS4", "space_group": "Pnma", "share_of_atoms": 0.381, "formation_energy_eV_per_atom": -0.512, "structure_is_from": "the Materials Project"}, {"formula": "Eu3S4", "space_group": "I-43d", "share_of_atoms": 0.111, "formation_energy_eV_per_atom": -2.247, "structure_is_from": "the Materials Project"}, {"formula": "S", "share_of_atoms": 0.032}], "energy_above_that_mixture_meV_per_atom": -13}, "structure": {"cell": {"a": 12.06, "b": 6.542, "c": 8.688}, "sites": [["Tl", "4c", 0.1013, 0.25, 0.1274], ["Eu", "4c", 0.1415, 0.25, 0.6077], ["P", "4c", 0.3475, 0.25, 0.8766], ["S", "4c", 0.4343, 0.25, 0.0787], ["S", "4c", 0.4474, 0.25, 0.6875], ["S", "8d", 0.2451, -0.0001, 0.8665]], "relaxed_in": "r²SCAN+rVV10", "before_relaxation": {"source": "a calculated one from the Materials Project", "space_group": "Pnma", "cell": {"a": 12.152, "b": 6.64, "c": 9.006}, "sites": [["Tl", "4c", 0.1037, 0.25, 0.1314], ["Eu", "4c", 0.1434, 0.25, 0.6048], ["P", "4c", 0.3464, 0.25, 0.8773], ["S", "4c", 0.4331, 0.25, 0.0734], ["S", "4c", 0.449, 0.25, 0.6962], ["S", "8d", 0.2441, 0.0017, 0.8665]]}}, "notes_on_the_results": {"notes": ["The lowest orders that were compared lie within 1 meV per magnetic atom of each other, so in this method the crystal would order only below about 10 K, if at all, unless other pairs of spins couple more strongly.", "Through its 8 S, Tl shares faces with 2 Eu, edges with 2 Tl, 4 Eu and 3 P, and corners with 6 Tl and 2 P. Through its 8 S, Eu shares faces with 2 Tl, edges with 4 Tl, 2 Eu and 4 P, and corners with 6 Eu. Through its 4 S, P shares edges with 3 Tl and 4 Eu, and corners with 2 Tl.", "The formation energy is relative to hcp Tl, distorted bcc Eu (antiferromagnetic in r²SCAN+rVV10), black P (measured enthalpies usually start from red P or else from white P, which lies higher) and orthorhombic S₈.", "The relaxed crystal is itself among the listed phases, one from the Materials Project, and the Materials Project or the COD lists a sample in its space group.", "The magnetic order is undecided, since the lowest states are too close to rank with confidence.", "The band gap is direct, at Γ. The valence bands are as high at the zone-boundary point k = (0.5, 0.5, 0), to within 0.01 eV. r²SCAN puts europium's filled 4f states too high, so the real gap may be much wider than r²SCAN's. Here k is in the reciprocal axes of the conventional cell.", "With spin–orbit coupling any gap is at most 0.01 eV."]}, "run_times": {"relaxation_and_ground_state": ["The learned potential PET-OMat, first guess at the structure, which DFT may not use (28 atoms): 16 s on 4 vCPUs (AMD EPYC).", "Our DFT code, r²SCAN+rVV10 single point, 14 runs (spin-polarised): from 20 s (28 atoms, 72 k-points, light settings) to 62 s (56 atoms, 45 k-points, light settings) on 16 vCPUs (AMD EPYC), summing to 9.2 min.", "Our DFT code, r²SCAN+rVV10 relaxation, 5 runs (28 atoms, spin-polarised): from 49 s to 2.2 min (both of those: 120 k-points, 2 steps) on 16 vCPUs (AMD EPYC), summing to 6.7 min.", "Our DFT code, r²SCAN+rVV10 single point with band energies, 3 runs (28 atoms, spin-polarised): from 36 s (16 k-points, bands at 11 k-points) to 3.2 min (72 k-points, bands at 64 k-points) on 16 vCPUs (AMD EPYC), summing to 5.2 min.", "Our DFT code, r²SCAN+rVV10+SOC single point with band energies (28 atoms, 16 k-points, bands at 11 k-points): 9.6 min on 16 vCPUs (AMD EPYC).", "Together these used 8.2 vCPU-hours."]}}